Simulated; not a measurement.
{"formula": "ScRuGa", "space_group": "P-62m", "property": "electric field gradients and quadrupole couplings", "method": {"name": "r²SCAN", "program": "dft", "known_error": "In our tests on 74 crystals, 83 quadrupole couplings of various elements lay typically 10% from the measured ones, and within 25% four times in five, though small ones can be far off."}, "notes": ["The gradients are for atoms at rest. Vzz is the tensor's principal value of largest size. A coupling is the size of eQVzz/h, for the isotope's tabulated quadrupole moment Q (Stone, IAEA, INDC(NDS)-0833, 2021). A site's number counts its element's sites in the structure's order."], "caution": "Some of these results are doubtful; see the notes after them.", "values": {"sites": {"Sc": {"Vzz_1e21_V_per_m2": 1.66, "asymmetry": 0.1, "isotope": "45Sc", "quadrupole_coupling_size_MHz": 8.86, "highest_NQR_line_MHz": 1.9}, "Ru1": {"Vzz_1e21_V_per_m2": 4.77, "asymmetry": 0.0, "isotope": "101Ru", "quadrupole_coupling_size_MHz": 53.0, "highest_NQR_line_MHz": 15.9}, "Ru2": {"Vzz_1e21_V_per_m2": 3.78, "asymmetry": 0.0, "isotope": "101Ru", "quadrupole_coupling_size_MHz": 42.1, "highest_NQR_line_MHz": 12.6}, "Ga": {"Vzz_1e21_V_per_m2": 6.89, "asymmetry": 0.46, "Vzz_axis": "along c", "isotope": "69Ga", "quadrupole_coupling_size_MHz": 28.5, "highest_NQR_line_MHz": 14.7}}}, "structure": {"cell": {"a": 7.213, "c": 3.285}, "sites": [["Sc", "3f", 0.3862, 0, 0], ["Ru", "1a", 0, 0, 0], ["Ru", "2d", "1/3", "2/3", 0.5], ["Ga", "3g", 0.7207, 0, 0.5]], "relaxed_in": "r²SCAN", "starting_structure": "a calculated one from the Open Quantum Materials Database"}, "ground_state": {"method": "r²SCAN", "program": "dft", "energy_above_hull_meV_per_atom": 64, "magnetic_order": "none"}, "notes_on_the_results": {"notes": ["By Löwdin's projections, Ga's p orbital along the axis of Vzz holds 0.69 electrons, and the two across it 0.81 each on average. These counts move charge from anions to cations, so they compare only between sites with like neighbours, and to about 0.03 electron. In our tests an imbalance of under 0.2 electron followed the gradient poorly.", "At Sc, Ru1 and Ru2, a coarser mesh of k-points may change the gradient by up to a quarter, or by 0.04 × 10²¹ V/m² where it is small.", "The remaining notes are on the crystal's structure and ground state.", "The crystal lies 64 meV per atom above another structure of this formula, one built by analogy with a form of ScRuSi, in space group P-62m too but with its atoms arranged differently."]}, "run_times": {"this_property": ["r²SCAN single point with electric field gradients (9 atoms, 3,600 k-points): 41 s on 16 vCPUs (Intel Xeon).", "r²SCAN single point with electric field gradients (9 atoms, 1,539 k-points): 32 s on 4 vCPUs (AMD EPYC).", "r²SCAN single point (9 atoms, 735 k-points): 24 s on 4 vCPUs (AMD EPYC).", "Together these used 15 vCPU-minutes."]}}